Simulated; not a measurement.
{"formula": "CuSeO3·2H2O", "space_group": "P2_12_12_1", "property": "magnetic ground state among collinear orders", "method": {"name": "r²SCAN", "program": "dft", "known_error": "On insulators without a U in our tests, it told rightly whether a magnet has a net moment or is an antiferromagnet in 124 of 135, missed measured ordered moments by 0.4 μB on average, and gave an order to 9 of 22 that really have none. Its competing phases and elements may have used one too. Put on one zero, their energies agreed within 0.13 meV per atom in nine of ten, but about one magnetic run in fifty ended in another state."}, "notes": ["The moments are spins alone, and a site's is that within a sphere whose radius is about 0.4 of its atom's shortest bond.", "A label such as O1 counts that element's sites, in the structure's order."], "caution": "Some of these results are doubtful; see the notes after them.", "structure": {"cell": {"a": 6.604, "b": 7.367, "c": 9.175}, "sites": [["Cu", "4a", 0.2275, 0.0381, 0.0971], ["H", "4a", 0.0103, 0.449, 0.1576], ["H", "4a", 0.0691, 0.6476, 0.1809], ["H", "4a", 0.121, 0.3158, 0.9439], ["H", "4a", 0.1904, 0.624, 0.541], ["Se", "4a", 0.0223, 0.7911, 0.8597], ["O", "4a", 0.0018, 0.9793, 0.9685], ["O", "4a", 0.019, 0.8915, 0.6903], ["O", "4a", 0.0463, 0.064, 0.3102], ["O", "4a", 0.188, 0.2958, 0.0399], ["O", "4a", 0.223, 0.2176, 0.6382]], "relaxed_in": "r²SCAN", "starting_structure": "a measured one from the Crystallography Open Database"}, "values": {"magnetic_order": "antiferromagnetic", "kind_of_order_is_decided_in_this_method": true, "net_moment_μB_per_formula_unit": 0.0, "site_moments_μB": {"Cu": [0.69, -0.69], "O1": [0.05, -0.05], "O2": [0.06, -0.06], "O5": [0.05, -0.05]}, "list_of_orders": [{"order": "the ground state's order (spins opposed in none of the Cu–Cu pairs at 4.63 Å and all at 4.88 Å)", "energy_meV_per_magnetic_atom": -14.5}, {"order": "spins opposed in half of the Cu–Cu pairs at 4.63 Å and half at 4.88 Å", "energy_meV_per_magnetic_atom": -11.8}, {"order": "spins opposed in half of the Cu–Cu pairs at 4.63 Å and none at 4.88 Å", "energy_meV_per_magnetic_atom": -10.8}, {"order": "spins opposed in all of the Cu–Cu pairs at 4.63 Å and all at 4.88 Å", "energy_meV_per_magnetic_atom": -9.7}, {"order": "parallel spins", "energy_meV_per_magnetic_atom": 0}]}, "ground_state": {"method": "r²SCAN", "program": "dft", "energy_above_hull_meV_per_atom": 0}, "notes_on_the_results": {"notes": ["By their coarse meshes of k-points, the list's energies can be several meV off.", "Spins are parallel out to 4.63 Å, and opposed in all of the Cu–Cu pairs at 4.88 Å and in all at 5.52 Å. The spins form alternating (010) layers, 3.7 Å apart.", "This is the lowest state found from 13 collinear starts. The list's distances and energies, per Cu, are from rougher runs with fewer k-points, on the structure relaxed from parallel spins. With the full k-points, and relaxed only where that promised a gain, this state lies 14.5 meV per Cu below parallel spins. Relaxing this order promised next to no gain, so its structure is the one to which the parallel start relaxed. The list leaves out further states, from −9.1 up.", "Without a U, the gap in r²SCAN of a compound with moments on an open d shell can be several times too narrow."]}}